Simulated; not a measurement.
{"formula": "AuSn2", "space_group": "R-3m", "property": "relaxed structure and formation energy", "method": {"name": "r²SCAN", "program": "dft", "known_error": "On alloys and other crystals with few anions or none in our tests, it missed measured formation enthalpies by 0.05 eV per atom and volumes by 1.5% on average. Its competing phases and elements may have used any of our builds. Put on one zero, their energies agreed within 0.13 meV per atom in nine of ten, but about one magnetic run in fifty ended in another state."}, "notes": ["A learned potential took the relaxation's first steps, and DFT finished it. No distortion of lower symmetry was looked for, except any that an order of spins or orbitals brings, so the crystal may be unstable against one.", "The values with spin–orbit coupling rest on a further run, with no atom moved. All the others leave it out.", "The hull is built from a list of measured and predicted phases of these elements, in the same method. Most of those were relaxed by a learned potential and then loosely by DFT, which in a few left the potential's cell as it was.", "In our tests the cohesive energies of 22 transition metals missed by 0.4 eV per atom on average, and a compound carries its elements' errors in proportion.", "The states at the Fermi level are averaged over about 0.1 eV.", "The formation energy is relative to fcc Au and grey Sn.", "r²SCAN puts grey tin, the reference for Sn, about 0.1 eV per atom too far below white tin, the metal (against the real difference in Mehl et al., arXiv:2010.07168). So a metal's formation energy can be about 0.1 eV too high for each Sn atom, as our fit to measured intermetallics also finds, with a wide scatter. That changes its energy above the hull only where elemental Sn is a competing phase."], "values": {"formation_energy_eV_per_atom": -0.036, "energy_above_hull_meV_per_atom": 60, "cohesive_energy_eV_per_atom": 3.35, "band_gap_eV": 0.0, "states_at_fermi_level_per_eV_per_atom": 0.42, "unenhanced_sommerfeld_coefficient_mJ_per_K2_per_mol_of_atoms": 0.98, "density_g_per_cm3": 9.57, "volume_Å3_per_atom": 25.12, "magnetic_order": "none", "formation_energy_with_spin_orbit_eV_per_atom": -0.044, "band_gap_with_spin_orbit_eV": 0.0, "states_at_fermi_level_with_spin_orbit_per_eV_per_atom": 0.39, "dimensions_of_bonding": 3, "is_polar": false, "nearest_neighbours_Å": {"Au–Sn": 2.8}, "neighbours": {"Au": "8 Sn (2 at 2.80 and 6 at 2.96 Å) [cube]", "Sn": "4 Au (1 at 2.80 and 3 at 2.96 Å) and 6 Sn (3 at 3.22 and 3 at 3.53 Å)"}, "lowest_mixture_of_other_formulas": [{"formula": "Au2Sn3", "space_group": "Pnma", "share_of_atoms": 0.833, "formation_energy_eV_per_atom": -0.115, "structure_is_from": "our own calculations"}, {"formula": "Sn", "share_of_atoms": 0.167}], "energy_above_that_mixture_meV_per_atom": 60}, "measured": ["Measured on AuSn2 (Pbca): band gap 0 eV (a metal, no gap).", "Measured on AuSn2 (ε, orthorhombic, Pbca): density 10.07 g/cm³.", "Measured on AuSn2 (Pbca): density 10.168 g/cm³ (296.9 K, specific gravity of alloy at this composition).", "Measured on AuSn2 (Pbca): formation enthalpy -42.5 kJ/mol (by solution calorimetry).", "Measured on AuSn2 (ε, Pbca): formation enthalpy -42.43 kJ/mol (273 K).", "Measured on AuSn2 (ε, Pbca): formation enthalpy -0.1466 eV/atom (273 K).", "Measured on Sn2Au (Pbca): volume 23.88 Å³/atom (diffraction).", "Measured on Sn2Au (Pbca): volume 23.72 Å³/atom (diffraction)."], "structure": {"cell": {"a": 4.963, "c": 10.596}, "sites": [["Au", "3a", 0, 0, 0], ["Sn", "6c", 0, 0, 0.2642]], "relaxed_in": "r²SCAN", "before_relaxation": {"source": "a calculated one from the Alexandria database", "space_group": "R-3m", "cell": {"a": 4.873, "c": 11.368}, "sites": [["Au", "3a", 0, 0, 0], ["Sn", "6c", 0, 0, 0.2551]]}}, "notes_on_the_results": {"notes": ["Another structure of this formula, a measured one (COD 7209398) in space group Pbca, lies 51 meV per atom below the crystal. That structure has a formation energy of −0.087 eV per atom and 24.7 Å³ per atom, and is listed with 24 atoms in its primitive cell. On its own mesh of k-points, that structure's gap is zero in r²SCAN.", "No lower state came from starting with parallel spins."]}, "run_times": {"relaxation_and_ground_state": ["The learned potential PET-MAD, first guess at the structure, which DFT may not use (3 atoms): 10 s on 4 vCPUs (Intel Xeon).", "r²SCAN single point, 4 runs (3 atoms): from 7 s (5×5×5 k-mesh, spin-polarised) to 14 s (484 k-points, spin-polarised, light settings) on 4 vCPUs (Intel Xeon), summing to 41 s.", "r²SCAN relaxation, 2 runs (3 atoms, 8×8×8 k-mesh): 7 s (2 steps) and 20 s (10 steps) on 4 vCPUs (Intel Xeon).", "r²SCAN relaxation (3 atoms, 15×15×15 k-mesh, 6 steps): 12 s on 16 vCPUs (AMD EPYC).", "r²SCAN single point with band energies (3 atoms, 676 k-points, bands at 360 k-points): 19 s on 4 vCPUs (Intel Xeon).", "r²SCAN single point with density of states (3 atoms, 13×13×13 k-mesh): 24 s on 4 vCPUs (Intel Xeon).", "r²SCAN+SOC single point with density of states (3 atoms, 13×13×13 k-mesh): 21 s on 16 vCPUs (Intel Xeon).", "Together these used 17 vCPU-minutes."]}}